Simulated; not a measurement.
{"formula": "Rb2In3", "space_group": "I4/mmm", "property": "refractive index and optical absorption", "method": {"name": "r²SCAN by independent particles, moved to HSE06's gap, without excitons, local fields, phonons or spin–orbit coupling", "program": "dft", "known_error": "In our tests on 54 crystals with direct gaps over 1.2 eV, it missed the refractive index measured below the gap by 3% on average, while Abbe numbers were about a quarter too high, and absorption near the edge was often only half the measured."}, "notes": ["Coordinates of k are in the reciprocal axes of the conventional cell."], "caution": "The crystal's structure or ground state is in some doubt; see the notes after the results.", "structure": {"cell": {"a": 6.914, "c": 15.941}, "sites": [["Rb", "4d", 0, 0.5, 0.25], ["Rb", "4e", 0, 0, 0.3905], ["In", "4e", 0, 0, 0.1468], ["In", "8i", 0.2956, 0, 0]], "relaxed_in": "r²SCAN", "starting_structure": "a calculated one from the Materials Project"}, "values": {"refractive_index_at_long_wavelengths": 4.31, "electronic_permittivity": 18.6, "refractive_index_at_589_nm": 3.71, "refractive_index_at_589_nm_by_polarisation": {"across c": 3.76, "along c": 3.78}, "birefringence_at_long_wavelengths": 0.65, "birefringence_at_589_nm": 0.021, "abbe_number": null, "onset_of_direct_absorption_at_1_per_μm_eV": 0.69, "onset_above_band_gap_eV": 0.2, "onset_of_direct_absorption_at_10_per_μm_eV": 1.01, "direct_absorption_at_589_nm_per_μm": 78, "efficiency_of_an_ideal_solar_cell_0.5_μm_thick_by_direct_absorption_percent": 12.7}, "ground_state": {"method": "r²SCAN", "program": "dft", "energy_above_hull_meV_per_atom": 0, "magnetic_order": "none"}, "notes_on_the_results": {"notes": ["Every transition is moved up by 0.21 eV, which makes the least direct gap 0.49 eV, as in HSE06. That is also its band gap.", "The transition across r²SCAN's least direct gap, at the zone-boundary point k = (0.5, 0.5, 0.5), is forbidden or nearly so: its Kane energy 2|p|²/m is under 0.01 eV. The first transition at that point whose mean Kane energy is 1 eV or more lies 0.33 eV higher.", "Some polarisation reaches 1 per μm at 0.68 eV, and at 0.79 eV all of them do, a spread of 0.11 eV. By axis, it is first reached at 0.68 eV across c and 0.79 eV along c.", "Up to 7 eV, the mean ε₂, smoothed, has a peak of 30 at 1.8 eV.", "Light of 589 nm lies above the direct gap, so the index there is the real part of a complex one, which we haven't tested and which can change fast with the wavelength. The mean index doesn't rise from 656 nm to 486, where it is 4.48 and 2.58, so it has no Abbe number.", "Sunlight (AM1.5G) offers 66.8 mA/cm² above the band gap of 0.49 eV, of which a film 500 nm thick on a mirror, with no reflection at its front, absorbs 60.5. With only the radiative loss of a perfect absorber with that gap, a film's efficiency would be 12.7%.", "The onsets share the error of HSE06's gap. In our tests on 27 semiconductors to which it gave under 1 eV, HSE06 missed the measured gap by 0.2 eV on average.", "The remaining notes are on the crystal's structure and ground state.", "In r²SCAN, a gap as narrow as this crystal's is often half the real one, or less."]}, "run_times": {"this_property": ["HSE06 single point with band energies, 2 runs (10 atoms, 75 k-points): 39 s (bands at 3 k-points) and 44 s (bands at 5 k-points) on 16 vCPUs (AMD EPYC).", "r²SCAN single point with independent-particle optics, 2 runs (10 atoms, 75 k-points): 12 s (1 k-point for the optics, 15 empty bands) and 3.9 min (65 empty bands) on 4 vCPUs (AMD EPYC).", "Together these used 38 vCPU-minutes."]}}